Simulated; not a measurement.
{"step": "Al(acac)(CH3)2* → Al(acac)(CH3)* + CH3*", "abbreviations": {"acac": "acetylacetonate, C5H7O2"}, "face": "Cu(111)", "about": "Part of a network of reactions for the thermal atomic layer deposition of Cu on itself. The slab was cut from the crystal at rev-vdW-DF2's lattice (a = 3.608 Å), and is 6.2 Å thick, with its lowest 50% of atoms held. In rev-vdW-DF2's tests of this slab with Cl, CO and an adatom, a finer k-mesh than the energies' moved an energy of adsorption by up to 0.02 eV (1.4%), a wider cell (where the site was the same) by 0.03 eV (2.2%), and more held layers by 0.04 eV (3.0%), where the percentages are of those energies' mean size.", "method": "Plane-wave PAW DFT in our DFT code. rev-vdW-DF2 made the structures and vibrations, from starts that learned potentials proposed, and r²SCAN+rVV10, optB88-vdW and RPBE are single points on those structures. optB88-vdW is close kin to rev-vdW-DF2, so their agreement shows little, and RPBE has no dispersion, so it binds large fragments too weakly. A star marks what is adsorbed. Each fragment is alone in its cell on a clean face, where a film that grows is crowded and rough. Energies are electronic, with no zero-point energy unless they say so. The slab is Cu100, with its lowest 50 atoms held, in a cell of 1.41 nm² by 27.5 Å, with a dipole correction. Its k-mesh is 2×2 shifted for structures and 3×3 shifted for energies, which are extrapolated from a Gaussian smearing of 0.2 eV. Each energy had a search for lower electronic states. rev-vdW-DF2's also tested for a magnet, and the other methods have spin only where it found one. Wavenumbers are with the slab held still, so by the reduced mass the stretch of a bond to one of its atoms is too low, by up to about half where that atom is much the lighter. Reactants and products are each at their lowest found, and apart, from runs that aren't among those timed here. Free molecules and solids were relaxed in rev-vdW-DF2 too, in cells and meshes of their own, and each method has one cutoff for them and the slab. Atoms count as bonded within 1.22 times the sum of their covalent radii plus 0.1 Å, and hollows of different stacking aren't told apart.", "search": "The learned potential PET-MAD began 18 scans and 40 guesses with the bonds half made, and refined the lowest, which it also tried at 24 other places. Another learned potential climbed from 32 copies of the lowest tops. DFT tried 4 of the lowest paths, and a lower one may exist. Moves between sites and conformers are taken to be faster than the step. One calculator jumped between all these structures, which is the likely cause of any warning on its trajectory's energy.", "known_errors": ["Against 15 barriers of small molecules on Ru, Rh, Ir and NiAl, derived from measurements (three are those of functionals that match molecular beams, one of them RPBE), the mean absolute error was 0.41 eV (46% of the mean size) in rev-vdW-DF2, 0.50 (55%) in r²SCAN+rVV10, 0.35 (39%) in optB88-vdW and 0.16 (18%) in RPBE. On average rev-vdW-DF2 put the 7 from the gas 0.56 eV (77%) too low, the 5 splittings on the surface 0.29 eV (31%) too low and the 3 recombinations 0.28 eV (22%) too high. In rev-vdW-DF2, 29 differences between them of over 0.2 eV (0.87 on average) were 58% off, and 86% had the right sign. So rev-vdW-DF2 missed our pass mark (0.2 eV and 25%, with differences under 50% off and 85% right in sign). RPBE met it. Trends between faces are barely tested. No measured case had a halogen, a precursor or a large ligand, or was on Mo or a silicide.", "In all 26 whole reactions that were checked against tabulated enthalpies (of metal halides, carbonyls and RuO₄), all four methods put the way from the gaseous precursor to the film too far uphill, by a mean 1.6 to 1.9 eV a molecule (47% to 57% of the mean size). Their spread doesn't show this error, and how it's shared among the steps is unknown.", "A random 162 steps were searched again on PET-MAD alone, about three times as hard and from another seed. In rev-vdW-DF2 its top was over 0.1 eV lower (about 14% of a typical barrier) in 24, and that much higher in 11. Only 10 of the lower ones were converged saddles that lead to the products, and those were at most 0.5 eV lower.", "As a test of the program alone, VASP made r²SCAN+rVV10 single points on the same structures for 1099 steps of smaller fragments without spin. Its barriers differed from our DFT code's by a mean 0.004 eV (0.6% of their mean size), and by at most 0.03."], "outcome": "The top is a saddle that was converged on DFT's forces, with a negative curvature along its mode. DFT relaxations from its two sides gave the structures before and after it. Those could stop at 0.05 eV/Å, so either may be a shelf and no true minimum.", "top_above_the_reactants_eV": {"rev-vdW-DF2": 0.65, "r²SCAN+rVV10": 0.51, "optB88-vdW": 0.69, "RPBE": 1.17, "range": "0.66 eV, 87% of their mean size (0.18 eV without RPBE)"}, "top_above_the_free_molecule_eV": {"rev-vdW-DF2": -0.07, "r²SCAN+rVV10": -0.44, "optB88-vdW": -0.21, "RPBE": 1.55, "range": "1.99 eV, 351% of their mean size (0.37 eV without RPBE)", "signs": "differ, but only by RPBE's"}, "reaction_energy_eV": {"rev-vdW-DF2": -0.16, "r²SCAN+rVV10": -0.39, "optB88-vdW": -0.06, "RPBE": 0.4, "range": "0.79 eV, 313% of their mean size (0.33 eV without RPBE)", "signs": "differ, but only by RPBE's"}, "rates": {"about": "By transition-state theory, at kT/h over the highest in free energy of the top and the two sides, with no tunnelling, diffusion or count of equivalent paths. Where two fragments meet, a constant is per site, and is to be multiplied by both coverages. The adsorbate's atoms vibrate harmonically on a rigid slab, with imaginary modes and those under 50 cm⁻¹ raised to that, which understates the entropy of what is loosely bound.", "°C": [200, 300, 400], "forward": {"rev-vdW-DF2_zero_point_change_to_the_top_eV": -0.02, "rev-vdW-DF2_prefactor_over_the_top_at_300_°C_per_s": "2.6e+11", "log10_rate_constant_per_s": {"rev-vdW-DF2": [4.7, 5.9, 6.7], "r²SCAN+rVV10": [6.1, 7.1, 7.7], "optB88-vdW": [4.2, 5.5, 6.4], "RPBE": [-0.9, 1.3, 2.8], "range": [7.0, 5.8, 4.9], "range_without_RPBE": [1.9, 1.6, 1.3]}}, "backward": {"rev-vdW-DF2_zero_point_change_to_the_top_eV": 0.02, "rev-vdW-DF2_prefactor_over_the_top_at_300_°C_per_s": "2.1e+12", "log10_rate_constant_per_s": {"rev-vdW-DF2": [3.5, 5.0, 6.1], "r²SCAN+rVV10": [2.5, 4.2, 5.4], "optB88-vdW": [4.2, 5.6, 6.6], "RPBE": [3.9, 5.3, 6.4], "range": [1.7, 1.4, 1.2], "range_without_RPBE": [1.7, 1.4, 1.2]}}, "from_the_gas": {"about": "Of an ideal gas that is trapped at every collision, and then either leaves or takes this step, on 15 sites a nm².", "collisions_per_site_and_s_at_10_Pa": [6500.0, 5900.0, 5400.0], "log10_chance_per_collision": {"rev-vdW-DF2": [-5.2, -5.2, -5.2], "r²SCAN+rVV10": [-1.3, -2.0, -2.4], "optB88-vdW": [-3.7, -4.0, -4.2], "RPBE": [-22.5, -19.5, -17.3], "range": [21.2, 17.5, 14.9], "range_without_RPBE": [3.9, 3.2, 2.8]}}}, "in_rev-vdW-DF2": {"apart": {"Al(acac)(CH3)2*": "no bond to the slab", "Al(acac)(CH3)*": "Al to 3 Cu", "CH3*": "C to 3 Cu"}, "along_the_path": {"before": {"eV_against_the_top_on_the_structures_mesh": -0.64, "parting_Al1–C6_Å": 1.99, "bonded": "no bond to the slab"}, "top": {"eV_against_the_top_on_the_structures_mesh": 0.0, "parting_Al1–C6_Å": 2.09, "bonded": "Al to 1 Cu; C to 1 Cu"}, "after": {"eV_against_the_top_on_the_structures_mesh": -0.81, "parting_Al1–C6_Å": 4.08, "bonded": "Al to 3 Cu; C to 3 Cu"}}, "at_the_top": {"bonds_to_the_slab_Å": {"Al1–Cu(s)": [2.76], "C6–Cu(s)": [2.26]}, "own_bonds_Å": {"Al1–C2": 1.97, "Al1–C6": 2.09, "C10–C14": 1.49, "Al1–O15": 1.87, "C14–O15": 1.3, "C14–C16": 1.4, "C16–C18": 1.4, "C18–C19": 1.49, "Al1–O23": 1.85, "C18–O23": 1.29}, "bader_charge_e": 0.06, "bader_charges_e": {"Al1": 2.37, "C2": -0.69, "C6": -0.67, "C10": 0.0, "C14": 0.71, "O15": -1.3, "C16": -0.05, "C18": 0.73, "C19": 0.01, "O23": -1.3}, "work_function_eV": {"clean": 5.04, "with_it": 4.29}, "d_band_centre_of_the_bonded_atoms_when_clean_eV": -2.45, "largest_move_of_a_slab_atom_Å": 0.3, "wavenumbers_cm-1": "59i 27 33 49 56 67 78 85 100 110 128 159 166 177 227 255 265 279 322 333 408 436 479 514 525 577 615 622 635 661 678 696 780 932 936 987 1001 1005 1016 1168 1173 1189 1281 1334 1340 1346 1359 1370 1394 1402 1404 1405 1417 1423 1512 1523 2779 2865 2885 2898 2918 2954 2981 2993 3004 3012 3039 3055 3121", "structure_Å": "Al1 0.00 0.00 2.85; C2 -1.17 0.78 4.23; H3 -0.73 1.62 4.78; H4 -2.10 1.16 3.75; H5 -1.49 0.02 4.96; C6 1.05 1.73 2.33; H7 0.41 2.60 2.48; H8 1.51 1.48 3.32; H9 1.96 2.03 1.77; C10 -1.83 -3.69 3.17; H11 -2.52 -3.61 2.31; H12 -1.50 -4.73 3.28; H13 -2.41 -3.40 4.06; C14 -0.69 -2.75 3.02; O15 -0.99 -1.56 2.58; C16 0.61 -3.12 3.38; H17 0.80 -4.16 3.63; C18 1.68 -2.21 3.47; C19 3.07 -2.67 3.75; H20 3.53 -2.04 4.52; H21 3.11 -3.73 4.05; H22 3.66 -2.54 2.83; O23 1.53 -0.94 3.31; Cu(s) 0.55 0.89 0.30"}}, "notes": ["Whatever has over nine atoms other than H is in a wider cell than the rest. Each energy is taken against its own cell's clean slab.", "In RPBE the reactant lies above the free molecule at this structure, so that method's rates here mean little.", "No barrier was sought between the gas and its adsorbed state."], "run_times": ["a search for a fragment's poses with the learned potential PET-MAD (123 atoms): 1,592 s on 16 vCPUs (AMD EPYC).", "a search for a step's saddles with the learned potential PET-MAD (123 atoms): 2,965 s on 16 vCPUs (Intel Xeon).", "rev-vdW-DF2 search for a saddle and its ends in our DFT code, with the learned potential PET-MAD choosing the steps, 2 runs (123 atoms): 2,273 to 3,595 s each on 16 vCPUs (AMD EPYC, Intel Xeon).", "rev-vdW-DF2 relaxation of a slab in our DFT code (100 atoms): 52 s on 16 vCPUs (AMD EPYC).", "rev-vdW-DF2 single point on a slab in our DFT code, with a search for lower electronic states, 2 runs (100 atoms): 37 to 1,438 s each on 16 vCPUs (AMD EPYC, Intel Xeon).", "r²SCAN+rVV10 single point on a slab in our DFT code, with a search for lower electronic states, 2 runs (100 to 123 atoms): 196 to 524 s each on 16 vCPUs (AMD EPYC).", "optB88-vdW single point on a slab in our DFT code, with a search for lower electronic states, 2 runs (100 to 123 atoms): 139 to 161 s each on 16 vCPUs (Intel Xeon).", "RPBE single point on a slab in our DFT code, with a search for lower electronic states, 2 runs (100 to 123 atoms): 89 to 162 s each on 16 vCPUs (AMD EPYC, Intel Xeon).", "searches for saddles and their ends with a learned potential, and not DFT (123 atoms): 55 s on one shared H100.", "a run of our DFT code that needed more memory (123 atoms): 986 s on 16 vCPUs (AMD EPYC).", "rev-vdW-DF2 single point on a slab in our DFT code, with a search for lower electronic states (123 atoms): 396 s on 32 vCPUs (AMD EPYC).", "rev-vdW-DF2 force constants of an adsorbate by finite differences in our DFT code, 4 runs (123 atoms): 1,285 to 2,302 s each on 16 vCPUs (AMD EPYC, Intel Xeon)."]}